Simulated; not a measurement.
{"step": "CHNC(CH3)NC* → CNC(CH3)NC* + H*", "face": "Ni(111)", "about": "Part of a network of reactions for the thermal atomic layer deposition of Ni on itself. The slab was cut from the crystal at rev-vdW-DF2's lattice (a = 3.497 Å), and is 6.1 Å thick, with its lowest 50% of atoms held. It's a magnet in rev-vdW-DF2, with up to 0.7 μB on an atom, and the learned potentials that proposed its structures take no spin. In rev-vdW-DF2's tests of this slab with Cl, CO and an adatom, a finer k-mesh than the energies' moved an energy of adsorption by up to 0.01 eV (0.8%), a wider cell (where the site was the same) by 0.007 eV (0.4%), and more held layers by 0.01 eV (0.6%), where the percentages are of those energies' mean size. r²SCAN+rVV10 makes the clean slab a stronger magnet than rev-vdW-DF2 does (0.81 μB an atom against 0.65), and can stand apart on it: counted from CH₄ and H₂, it puts a C atom 0.48 eV higher, against at most 0.13 on the pure metals without spin.", "method": "Plane-wave PAW DFT in our DFT code. rev-vdW-DF2 made the structures and vibrations, from starts that learned potentials proposed, and r²SCAN+rVV10, optB88-vdW and RPBE are single points on those structures. optB88-vdW is close kin to rev-vdW-DF2, so their agreement shows little, and RPBE has no dispersion, so it binds large fragments too weakly. A star marks what is adsorbed. Each fragment is alone in its cell on a clean face, where a film that grows is crowded and rough. Energies are electronic, with no zero-point energy unless they say so. The slab is Ni64, with its lowest 32 atoms held, in a cell of 0.85 nm² by 25 Å, with a dipole correction. Its k-mesh is 2×2 shifted for structures and 3×3 shifted for energies, which are extrapolated from a Gaussian smearing of 0.2 eV. Each energy had a search for lower electronic states. rev-vdW-DF2's also tested for a magnet, and the other methods have spin only where it found one. Wavenumbers are with the slab held still, so by the reduced mass the stretch of a bond to one of its atoms is too low, by up to about half where that atom is much the lighter. Reactants and products are each at their lowest found, and apart, from runs that aren't among those timed here. Atoms count as bonded within 1.22 times the sum of their covalent radii plus 0.1 Å, and hollows of different stacking aren't told apart.", "search": "The learned potential PET-MAD began 18 scans and 40 guesses with the bonds half made, and refined the lowest, which it also tried at 24 other places. Another learned potential climbed from 32 copies of the lowest tops. DFT tried 2 of the lowest paths, and a lower one may exist. Moves between sites and conformers are taken to be faster than the step. One calculator jumped between all these structures, which is the likely cause of any warning on its trajectory's energy.", "known_errors": ["Against 15 barriers of small molecules on Ru, Rh, Ir and NiAl, derived from measurements (three are those of functionals that match molecular beams, one of them RPBE), the mean absolute error was 0.41 eV (46% of the mean size) in rev-vdW-DF2, 0.50 (55%) in r²SCAN+rVV10, 0.35 (39%) in optB88-vdW and 0.16 (18%) in RPBE. On average rev-vdW-DF2 put the 7 from the gas 0.56 eV (77%) too low, the 5 splittings on the surface 0.29 eV (31%) too low and the 3 recombinations 0.28 eV (22%) too high. In rev-vdW-DF2, 29 differences between them of over 0.2 eV (0.87 on average) were 58% off, and 86% had the right sign. So rev-vdW-DF2 missed our pass mark (0.2 eV and 25%, with differences under 50% off and 85% right in sign). RPBE met it. Trends between faces are barely tested. No measured case had a halogen, a precursor or a large ligand, or was on Mo or a silicide.", "A random 162 steps were searched again on PET-MAD alone, about three times as hard and from another seed. In rev-vdW-DF2 its top was over 0.1 eV lower (about 14% of a typical barrier) in 24, and that much higher in 11. Only 10 of the lower ones were converged saddles that lead to the products, and those were at most 0.5 eV lower.", "As a test of the program alone, VASP made r²SCAN+rVV10 single points on the same structures for 1099 steps of smaller fragments without spin. Its barriers differed from our DFT code's by a mean 0.004 eV (0.6% of their mean size), and by at most 0.03."], "outcome": "The top is a saddle that was converged on DFT's forces, with a negative curvature along its mode. DFT relaxations from its two sides gave the structures before and after it. Those could stop at 0.05 eV/Å, so either may be a shelf and no true minimum.", "top_above_the_reactants_eV": {"rev-vdW-DF2": 0.18, "r²SCAN+rVV10": 0.17, "optB88-vdW": 0.22, "RPBE": 0.03, "range": "0.19 eV, 127% of their mean size (0.05 eV without RPBE)"}, "reaction_energy_eV": {"rev-vdW-DF2": -0.72, "r²SCAN+rVV10": -0.7, "optB88-vdW": -0.7, "RPBE": -0.85, "range": "0.15 eV, 20% of their mean size (0.02 eV without RPBE)", "signs": "agree"}, "rates": {"about": "By transition-state theory, at kT/h over the highest in free energy of the top and the two sides, with no tunnelling, diffusion or count of equivalent paths. Where two fragments meet, a constant is per site, and is to be multiplied by both coverages. The adsorbate's atoms vibrate harmonically on a rigid slab, with imaginary modes and those under 50 cm⁻¹ raised to that, which understates the entropy of what is loosely bound.", "°C": [200, 300, 400], "forward": {"rev-vdW-DF2_zero_point_change_to_the_top_eV": -0.14, "rev-vdW-DF2_prefactor_over_the_top_at_300_°C_per_s": "2.7e+13", "log10_rate_constant_per_s": {"rev-vdW-DF2": [13.0, 13.1, 13.1], "r²SCAN+rVV10": [13.0, 13.1, 13.1], "optB88-vdW": [12.5, 12.8, 12.9], "RPBE": [13.0, 13.1, 13.1], "range": [0.5, 0.3, 0.2], "range_without_RPBE": [0.5, 0.3, 0.2]}}, "backward": {"rev-vdW-DF2_zero_point_change_to_the_top_eV": -0.03, "rev-vdW-DF2_prefactor_over_the_top_at_300_°C_per_s": "1.2e+13", "log10_rate_constant_per_s": {"rev-vdW-DF2": [3.7, 5.4, 6.5], "r²SCAN+rVV10": [4.0, 5.6, 6.7], "optB88-vdW": [3.5, 5.2, 6.4], "RPBE": [2.4, 4.2, 5.6], "range": [1.6, 1.4, 1.1], "range_without_RPBE": [0.5, 0.4, 0.3]}}}, "in_rev-vdW-DF2": {"apart": {"CHNC(CH3)NC*": "C to 3 Ni; N to 1 Ni; C to 2 Ni", "CNC(CH3)NC*": "C to 3 Ni (×2)", "H*": "H to 3 Ni"}, "along_the_path": {"before": {"eV_against_the_top_on_the_structures_mesh": -0.01, "parting_C9–H10_Å": 1.28, "bonded": "C to 3 Ni (×2); H to 1 Ni"}, "top": {"eV_against_the_top_on_the_structures_mesh": 0.0, "parting_C9–H10_Å": 1.44, "bonded": "C to 3 Ni (×2); H to 1 Ni"}, "after": {"eV_against_the_top_on_the_structures_mesh": -0.89, "parting_C9–H10_Å": 2.9, "bonded": "C to 3 Ni (×2); H to 3 Ni"}}, "at_the_top": {"bonds_to_the_slab_Å": {"C1–Ni(s)": [1.85, 1.91, 1.94], "C9–Ni(s)": [1.89, 1.96, 1.98], "H10–Ni(s)": [1.5]}, "own_bonds_Å": {"C1–N2": 1.28, "N2–C3": 1.35, "C3–C4": 1.49, "C3–N8": 1.33, "N8–C9": 1.31}, "bader_charge_e": -0.7, "bader_charges_e": {"C1": 0.28, "N2": -1.22, "C3": 1.04, "C4": 0.04, "N8": -1.17, "C9": 0.22}, "work_function_eV": {"clean": 5.33, "with_it": 4.72}, "d_band_centre_of_the_bonded_atoms_when_clean_eV": -1.46, "moment_of_the_cell_μB": {"clean": 41.45, "with_it": 39.27}, "largest_move_of_a_slab_atom_Å": 0.12, "wavenumbers_cm-1": "408i 58 70 165 187 197 246 275 331 374 398 444 507 581 594 668 861 981 1008 1265 1285 1338 1373 1424 1432 1532 1947 2948 3012 3066", "structure_Å": "C1 0.00 0.00 1.32; N2 -0.13 0.20 2.57; C3 0.32 1.28 3.25; C4 -0.04 1.41 4.69; H5 -1.09 1.72 4.78; H6 0.59 2.16 5.18; H7 0.06 0.44 5.20; N8 1.04 2.24 2.67; C9 1.38 2.31 1.40; H10 2.62 3.01 1.58; Ni(s) -1.20 0.76 0.04; Ni(s) 0.08 -1.38 0.09; Ni(s) 1.30 0.80 0.12; Ni(s) 2.58 2.94 0.08; Ni(s) 0.08 2.95 0.08"}}, "run_times": ["a search for a fragment's poses with the learned potential PET-MAD (74 atoms): 743 s on 16 vCPUs (Intel Xeon).", "a search for a step's saddles with the learned potential PET-MAD (74 atoms): 615 s on 16 vCPUs (AMD EPYC).", "rev-vdW-DF2 search for a saddle and its ends in our DFT code, with the learned potential PET-MAD choosing the steps (74 atoms): 1,659 s on 16 vCPUs (Intel Xeon).", "rev-vdW-DF2 relaxation of a slab in our DFT code (64 atoms): 78 s on 16 vCPUs (AMD EPYC).", "rev-vdW-DF2 single point on a slab in our DFT code, with a search for lower electronic states, 3 runs (64 to 74 atoms): 123 to 606 s each on 16 vCPUs (AMD EPYC, Intel Xeon).", "r²SCAN+rVV10 single point on a slab in our DFT code, with a search for lower electronic states, 2 runs (64 to 74 atoms): 859 to 898 s each on 16 vCPUs (AMD EPYC, Intel Xeon).", "optB88-vdW single point on a slab in our DFT code, with a search for lower electronic states, 2 runs (64 to 74 atoms): 147 to 463 s each on 16 vCPUs (AMD EPYC, Intel Xeon).", "RPBE single point on a slab in our DFT code, with a search for lower electronic states, 2 runs (64 to 74 atoms): 119 to 187 s each on 16 vCPUs (AMD EPYC, Intel Xeon).", "searches for saddles and their ends with a learned potential, and not DFT (74 atoms): 8 s on one shared H100.", "rev-vdW-DF2 force constants of an adsorbate by finite differences in our DFT code, 2 runs (74 atoms): 549 to 778 s each on 16 vCPUs (AMD EPYC)."]}